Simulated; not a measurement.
{"formula": "BaPdTe", "space_group": "I4_1md", "property": "point defect", "of": {"defect": "N on Te's site"}, "method": {"name": "r²SCAN+rVV10 supercell at one k-point, searched from several starting structures in PBEsol, corrected for its size, and set against HSE06's band edges", "program": "VASP 6.6.1, with our DFT code for the band edges and the permittivity, and pydefect 0.10.1 for the correction", "known_error": "Twenty-four acceptors' levels were 0.26 eV from measured ones on average, and mostly too deep; formation energies were 0.5 eV off for Schottky and Frenkel pairs, nearly all in halides, and a like calculation of neutral oxygen vacancies was 0.8 eV off."}, "notes": ["Charges from +1 to −1 were calculated, in a supercell of 54 atoms whose images lie 12.8 Å apart. There, at one mean-value k-point, away from Γ, VASP relaxed 14 defect structures with PBEsol, and then, with r²SCAN+rVV10, the best at each charge that the defect held. A relaxation stops, often at its first step in the second functional, once it is predicted to gain under 4 meV more in the first or 8 meV in the second, and that gain is counted. One that runs out of steps may have up to 50 meV left. The size correction (after Kumagai and Oba) uses a static permittivity of 16.5 to 17.1 by axis.", "The remaining notes are on the crystal's structure and ground state.", "Without spin–orbit coupling, a narrow gap in r²SCAN+rVV10 of a compound of Sb, Te, Hg or Tl can be too wide as well as too narrow."], "caution": "Some of these results are doubtful; see the notes after them.", "structure": {"cell": {"a": 4.625, "c": 16.292}, "sites": [["Ba", "4a", 0, 0, 0], ["Pd", "4a", 0, 0, 0.4178], ["Te", "4a", 0, 0, 0.584]], "relaxed_in": "r²SCAN+rVV10", "starting_structure": "a calculated one from the Alexandria database"}, "values": {"host_band_gap_eV": 1.07, "stable_charges": [0, -1], "transition_levels": [{"charges": "0/-1", "above_valence_band_eV": 0.65, "below_conduction_band_eV": 0.42}], "formation_energy_with_fermi_level_at_valence_band_top_eV": {"+1": 2.95, "0": 2.77, "-1": 3.42}, "formation_energy_with_fermi_level_in_mid_gap_eV": 2.77, "growth_for_these_energies": {"favours_the_defect": "most", "chemical_potentials_from_elements_at_0_K_eV": {"N": -1.03, "Te": -2.14}, "in_equilibrium_with": ["the phases into which the crystal would decompose, in its place", "N₂ gas at 1000 K and 1 bar", "elemental Pd", "solid BaTe from the Materials Project", "solid BaPd₅ from the Materials Project"]}, "unpaired_electrons": {"0": 1, "-1": 0}}, "ground_state": {"method": "r²SCAN+rVV10", "program": "our DFT code", "energy_above_hull_meV_per_atom": 60, "magnetic_order": "none"}, "notes_on_the_results": {"notes": ["Aligned by the mean electrostatic potential, HSE06's valence-band top lies 0.31 eV below r²SCAN+rVV10's, and its conduction-band bottom 0.18 eV above r²SCAN+rVV10's, whose gap is 0.59 eV with the supercell's settings. These values leave out spin–orbit coupling, which hardly changes the ground state's gap. Unless it is said below, a deep level stays put while those edges move, so its depth changes by that edge's shift.", "No positive state was found to be stable in the gap (though the crossing (+1/0) lies only 0.18 eV inside the valence band).", "At a charge of −1, it has 3 Pd at 2.05 Å, where Te had 3 Pd at 2.69 Å, and lies 0.7 Å off the site, and 3 Pd atoms have moved 0.9 to 1.1 Å towards the defect's site. At a charge of 0, with one unpaired electron and 68% of the atoms' spin on three Pd and one N, it has 3 Pd at 1.94 to 2.07 Å, where Te had 3 Pd at 2.69 Å, and lies 0.8 Å off the site, and one Pd atom has moved 1.6 Å towards the defect's site.", "These energies put the crystal 60 meV per atom above its competing phases of other formulas, so it is taken as level with them, which narrows the chemical potentials' range or fixes them.", "The following capture's numbers are only for information, and aren't settled, since its level may in truth be shallow. At a charge of −1 the defect can capture a hole from the valence-band top, which frees 0.65 eV. The atoms then move, by 9.3 amu^½ Å in mass-weighted distance, and give 0.16 eV to phonons, so the emission peaks at 0.50 eV. Of that relaxation, 0.05 eV is the correction for the cell's size, mostly for the ions' polarisation beyond it. The motion and its forces are only those within the cell. By the forces that set off that motion, the phonons' mean energy is 9 meV, and so the Huang–Rhys factor is 17. That makes the band 0.09 eV wide at half its height in the cold, and 0.21 eV at 300 K. The two states' parabolas cross 0.40 eV up, which is the classical barrier to capture without light. Any error in HSE06's gap passes into these energies.", "N₂ is taken as no richer than at 1000 K and 1 bar, and all else is at 0 K. No growth is in equilibrium with so unstable a crystal. Its own atoms' chemical potentials are on average 0.06 eV higher than those that are used, and one element's may be many times that, which would shift the formation energies, but not the levels.", "At a charge of +1, where it isn't stable, the last carriers may be the band's own, which only so small a cell holds near the defect. The depth of the level (0/−1) is nearly all the valence-band top's move to HSE06's and the size correction, so it may in truth be shallow. Only the nearest neighbours are listed, so longer bonds may be left out.", "The remaining notes are on the crystal's structure and ground state.", "Another structure of this formula, one from Alexandria in space group P6_3/mmc, lies 11 meV per atom below the crystal."]}, "run_times": {"this_property": ["Our DFT code, r²SCAN single point, 2 runs (6 atoms): 8 s (75 k-points) and 12 s (243 k-points) on 4 vCPUs (AMD EPYC).", "Our DFT code, r²SCAN single point with band energies, 3 runs (6 atoms, 147 k-points): from 10 s (bands at 9 k-points) to 23 s (bands at 87 k-points) on 4 vCPUs, summing to 43 s.", "Our DFT code, HSE06 single point with band energies (6 atoms, 147 k-points, bands at 5 k-points): 2.5 min on 16 vCPUs (AMD EPYC).", "Our DFT code, HSE06 single point (6 atoms, 147 k-points): 64 s on 16 vCPUs (Intel Xeon).", "Our DFT code, r²SCAN DFPT Γ-point phonons, permittivity and Born charges with their ground state (6 atoms, 243 k-points, further k-points of its own for the field's response): 82 s on 16 vCPUs (AMD EPYC).", "pydefect, finite-size charge corrections, 13 runs: 1 to 3 s each on 4 vCPUs, summing to 23 s.", "Its runs, timed or not, include those on the perfect crystal, and any on an element, but not those behind its hull of competing phases."]}}